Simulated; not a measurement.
{"formula": "CeZnSi", "space_group": "P-6m2", "property": "orbital make-up of the electronic states", "method": {"name": "r²SCAN, with Löwdin's projections of the states", "program": "our DFT code", "known_error": "In our tests on 61 crystals, our DFT code and VASP agreed within 0.05 eV on a centre and 1 point on a share nine times in ten, but another choice of orbitals often changes a share by 10 to 60% of itself, and typically moves a centre by 0.1 eV, or by 0.3 for an early metal's d and 0.7 for a metal's p."}, "notes": ["Our DFT code projects the states on free atoms' orbitals, made orthogonal by Löwdin's method, and our own script averages over energy, so counts and shares are approximate.", "A shell's centre is the mean energy of the middle 80% of its filled states, over all its element's atoms, and its marks are the means around their 10% and 90% points. Its count includes its share of the bonds, so a formally empty shell has one too.", "In our tests against measurement (in arXiv:1505.05245 and arXiv:2007.11150), r²SCAN put the d states of Zn and Cd 1.6 to 3.2 eV too high.", "Energies are from the Fermi level, and states are counted down to −12 eV, or −17 for Ce 5d, Zn 3d and Si 3p. A shell may have gaps between its marks, so its centre is a mean and needn't be a level. Weight in a distant band can pull a mark far out, and the centre too.", "Densities of states are of both spins, and are converged to about 5%, except beside narrow peaks and in dips. Those at the Fermi level are averaged over about 0.1 eV, so beside a steep edge they take in its tail.", "The rest of the states lies in shells that aren't named, such as most elements' outer s, or in no orbital, as between the atoms. Most metals' empty p shells aren't projected on, so their neighbours' counts and shares take in part of that weight.", "The d shell of Ce is wide enough to take in part of the neighbours' states, so its weight in the filled states and at the Fermi level can be too high.", "These states are calculated without spin–orbit coupling, which would split Ce 4f.", "The remaining notes are on the crystal's structure and ground state.", "r²SCAN leaves the 4f electron of trivalent Ce at the Fermi level, which can make an insulator a metal. A partly filled 4f shell has several states in r²SCAN, and a calculation can end in one that is up to 0.1 eV per atom above the lowest.", "r²SCAN can give a metal moments that are too large, or that the real one lacks, and can choose the wrong order."], "caution": "The crystal's structure or ground state is in some doubt; see the notes after the results.", "values": {"filled_shells": {"Ce 5d": {"electrons_per_atom": 2.4, "centre_eV": -1.99, "lower_mark_eV": -6.9, "upper_mark_eV": -0.2}, "Ce 4f": {"electrons_per_atom": 1.1, "centre_eV": -0.34, "lower_mark_eV": -1.4, "upper_mark_eV": -0.1}, "Zn 3d": {"electrons_per_atom": 9.9, "centre_eV": -7.51, "lower_mark_eV": -7.9, "upper_mark_eV": -7.1}, "Si 3p": {"electrons_per_atom": 3.4, "centre_eV": -2.36, "lower_mark_eV": -5.5, "upper_mark_eV": -1.0}}, "states_at_the_fermi_level_per_eV_per_atom": 0.83, "mean_states_per_eV_per_atom_in_ranges_from_the_fermi_level": {"−1.5 to 0 eV": 0.82, "−0.3 to 0 eV": 1.23, "0 to 0.3 eV": 0.66, "0 to 1.5 eV": 1.9}, "shares_at_the_fermi_level_percent": {"Ce 5d": 48, "Ce 4f": 36, "Si 3p": 5, "Zn 3d": 1, "the rest": 10}, "states_at_the_fermi_level_per_eV_per_atom_of_its_element": {"Ce 5d": 1.19, "Ce 4f": 0.89, "Zn 3d": 0.016, "Si 3p": 0.13}}, "structure": {"cell": {"a": 4.169, "c": 4.301}, "sites": [["Ce", "1a", 0, 0, 0], ["Zn", "1d", "1/3", "2/3", 0.5], ["Si", "1f", "2/3", "1/3", 0.5]], "relaxed_in": "r²SCAN", "starting_structure": "a calculated one from the Materials Project"}, "ground_state": {"method": "r²SCAN", "program": "our DFT code", "energy_above_hull_meV_per_atom": 18, "magnetic_order": "antiferromagnetic", "kind_of_order_is_decided_in_this_method": false}, "notes_on_the_results": {"notes": ["Within 1.5 eV of the Fermi level the density of states, per eV and atom and averaged over about 0.1 eV, is highest (6.69) at the upper end of that range. Within 1.5 eV of the Fermi level it is lowest (0.11) at −0.70 eV.", "The remaining notes are on the crystal's structure and ground state.", "The crystal lies 18 meV per atom above another structure of this formula, one from our own calculations in space group P6_3/mmc.", "The magnetic order is undecided, since the states that were compared may fill their orbitals differently."]}, "run_times": {"this_property": ["Our DFT code, r²SCAN single point with density of states (12 atoms, 360 k-points, 1,080-point k-mesh for the density of states, spin-polarised): 3.4 min on 16 vCPUs (Intel Xeon)."]}}